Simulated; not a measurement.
{"property": "core-level binding energies and their shifts (XPS)", "surface": "bare TiN(100)", "species": "HCOOH (formic acid), adsorbed whole. 2 of its O are each bonded to 1 Ti of the surface; its C is bonded to 1 N of the surface.", "structure_from": "r²SCAN+rVV10 in our DFT code relaxed it, after a search with a learned potential. It's the lowest structure found in which the adsorbate stays whole, but the search also met a lower product of a reaction. In that functional it lies at -1.01 eV from the clean slab and the free adsorbate.", "series": ["Core levels after adsorption of the carboxylic acids, RCOOH, on bare TiN(100), changing the group R", "Core levels after adsorption of HCOOH on the bare (100) faces of cubic nitrides and carbides, changing the compound", "Core levels after adsorption of HCOOH on the metals, nitrides and oxides that meet in selective deposition, changing the surface"], "slab": "The slab was cut from the bulk crystal, with 4 atomic layers. The lowest 2 are held at the bulk's places. Here its cell has 52 Ti, 52 N, 2 O, C and 2 H in all, on 1.16 nm², which makes 0.86 of the added species per nm².", "definition": "A binding energy is the energy that takes one electron out of that atom's core shell, with the other electrons relaxed and the nuclei held, as in the main line of an X-ray photoelectron spectrum (XPS). It counts from the Fermi level. For a shift from a gas, the clean face's work function is added. A shift is this line less the other, so that a positive one is a higher binding energy. Its initial-state part is the change in the depth of the shell's Kohn–Sham level without a hole, and its final-state part is the rest, which is negative where the hole is better screened. Satellites, multiplets and vibrations are left out.", "method": "Plane-wave PAW DFT in VASP 6.6.1, in r²SCAN, RPBE and PBEsol, all on that one structure, with a cutoff of 450 eV, real-space projectors, Gaussian smearing of 0.15 eV, a Γ-centred 3×3 mesh, and the Coulomb kernel cut off across the vacuum. The PAW files are Ti_sv, N_GW, O, C and H. Each energy is the difference of two self-consistent total energies, with and without the hole (ΔSCF). The hole is spherical and has no spin, and the rest of the core is frozen. The runs have no spin. The electron goes to the Fermi level. Our own classical correction, for a charge and its mirror image with the calculated dipole, takes out the repulsion of the hole's periodic images. Charges are Bader's, from critic2, and count the hole's own. They're only a rough guide to a shift, since a hole makes its atom's basin swell, and the border between two atoms of one element moves easily. So a species' gain of Bader electrons overstates what the hole draws from the slab, most of all where its atom is bonded to the surface. A bond here is a distance within about 0.4 Å of the sum of two covalent radii.", "scale": "The calculation gives only differences, so each functional is made to match one measured line of each element, which no shift depends on: O 1s at 539.9 eV in H2O gas (as given by Ozaki et al., 2016); C 1s at 290.84 eV in CH4 gas (as given by Wang and Chong, 2025); Ti 2p3/2 at 453.8 eV from the Fermi level in titanium (as given by the X-Ray Data Booklet); N 1s at 405.52 eV in NH3 gas (as given by Jana and Herbert, 2023).", "known_errors": "Our lab check was on faces of metals, clean and with atoms or small molecules. r²SCAN missed 19 measured shifts of the substrate's own top atoms by 0.07 eV on average, or 20% of their mean size (RPBE by 0.06 eV and PBEsol by 0.06 eV), and by 0.1 at most, and had the right sign in 15 of the 15 of 0.2 eV or more. It missed 34 binding energies by 0.20 eV on average, or 0.05% (RPBE by 0.26 eV and PBEsol by 0.27 eV), and by 0.7 at most. In a change of those from one species or surface to another it missed by 0.29 eV, or 23% of the changes' mean size. That met our own marks. It had no case like this one, with such a species on this sort of substrate, so these values' errors may be larger. The scale of Ti is set in a metallic crystal, and carries over to other materials less well. On such scales r²SCAN's binding energies of gases were off from measurements by -0.1 to +0.1 eV for Sn, -1.2 to -0.3 eV for Ti, -1.1 to -0.3 eV for Cr, +0.3 to +0.4 eV for Fe and +0.2 to +0.9 eV for Co (at most 0.3%), and no other element was tested. A distance between such a line and another element's has that error too, and shifts between like compounds should be surer. On the molecules by which we chose the PAW files, r²SCAN's shifts differed on average from those of all-electron PySCF, whose whole core relaxes, by 0.03 eV for O (2%; 8 molecules; 0.05 eV in the final-state part alone), 0.05 eV for C (1%; 10 molecules; 0.03 eV in the final-state part alone), 0.09 eV for Ti (3%; 3 molecules; 0.10 eV in the final-state part alone) and 0.04 eV for N (1%; 8 molecules; 0.02 eV in the final-state part alone). In tests on Al, Cu or Ru, a line moved by 0.02 eV on average and 0.07 at most with the holes twice as far apart, at the same coverage (6 holes, in PBEsol); by 0.01 eV on average and 0.02 at most with a finer k-mesh (6 holes, in PBEsol); by 0.04 eV on average and 0.14 at most with a cutoff of 600 eV and exact projectors (6 holes, in r²SCAN). At the top of a tall species the holes' distance moved one by 0.11 eV. No thicker slab of a metal was tested. No shift of a surface species from a free molecule was checked against measurements, and such a one also has the error of the face's vacuum level. The lines are for this coverage, and include the field of the species in the other cells. In three PBEsol tests outside metals, a quarter of the coverage moved a line by 0.14 to 0.37 eV, or 14 to 27% of the species' change to the vacuum level. A line also depends on its structure: bonds 0.02 Å shorter moved one molecule's Hf 4f by 0.22 eV.", "substrate": {"about": "Its own lines are of a hole in a supercell of 128 atoms of the bulk crystal, at the slab's calculated lattice. The scales' crystals have lattices of their own, so even a pure metal's line can differ a little from the one that sets its scale.", "binding_energy_eV": {"Ti 2p3/2": {"r²SCAN": 454.73, "RPBE": 454.75, "PBEsol": 454.76}, "N 1s": {"r²SCAN": 397.22, "RPBE": 397.22, "PBEsol": 397.43}}, "clean_face's_work_function_eV": {"r²SCAN": 2.71, "RPBE": 2.63, "PBEsol": 2.91}, "work_function_with_the_species_in_r²SCAN_eV": 2.97}, "lines": [{"line": "O 1s", "atom": "O1", "which_is": "O in HCOOH, bonded to C, and to Ti of the surface", "atoms_like_it_with_itself": 1, "bond_lengths_ang": {"C": [1.33], "surface Ti": [2.0]}, "height_over_the_clean_face's_outermost_heavy_atom_ang": 1.9, "binding_energy_eV": {"r²SCAN": 531.36, "RPBE": 531.26, "PBEsol": 531.36}, "shifts": [{"from": "free HCOOH's O bonded to C", "eV": {"RPBE": -4.91, "PBEsol": -4.69}, "initial-state_part_in_r²SCAN_eV": -1.43, "final-state_part_in_r²SCAN_eV": -3.38}], "in_r²SCAN": {"bader_charge_without_and_with_the_hole_e": [-1.23, -0.74], "species'_gain_of_bader_electrons_with_the_hole": 0.54, "correction_for_the_hole's_images_already_included_eV": -0.03}}, {"line": "C 1s", "atom": "C2", "which_is": "C in HCOOH, bonded to H and 2 O, and to N of the surface", "atoms_like_it_with_itself": 1, "bond_lengths_ang": {"H": [1.11], "O": [1.33, 1.53], "surface N": [1.47]}, "height_over_the_clean_face's_outermost_heavy_atom_ang": 1.7, "binding_energy_eV": {"r²SCAN": 288.69, "RPBE": 288.46, "PBEsol": 288.49}, "shifts": [{"from": "free HCOOH's C bonded to H and 2 O", "eV": {"r²SCAN": -4.33, "RPBE": -4.35, "PBEsol": -4.19}, "initial-state_part_in_r²SCAN_eV": -0.62, "final-state_part_in_r²SCAN_eV": -3.71}], "in_r²SCAN": {"bader_charge_without_and_with_the_hole_e": [1.35, 0.21], "species'_gain_of_bader_electrons_with_the_hole": 0.97, "correction_for_the_hole's_images_already_included_eV": -0.01}}, {"line": "O 1s", "atom": "O3", "which_is": "O in HCOOH, bonded to H and C, and to Ti of the surface", "atoms_like_it_with_itself": 1, "bond_lengths_ang": {"H": [0.97], "C": [1.53], "surface Ti": [2.16]}, "height_over_the_clean_face's_outermost_heavy_atom_ang": 2.0, "binding_energy_eV": {"r²SCAN": 533.35, "RPBE": 533.19, "PBEsol": 533.24}, "shifts": [{"from": "free HCOOH's O bonded to H and C", "eV": {"r²SCAN": -4.7, "RPBE": -4.83, "PBEsol": -4.62}, "initial-state_part_in_r²SCAN_eV": -1.44, "final-state_part_in_r²SCAN_eV": -3.26}], "in_r²SCAN": {"bader_charge_without_and_with_the_hole_e": [-1.15, -0.76], "species'_gain_of_bader_electrons_with_the_hole": 0.55, "correction_for_the_hole's_images_already_included_eV": -0.02}}, {"line": "Ti 2p3/2", "atom": "Ti4", "which_is": "surface Ti bonded to 5 N, and to O of the species", "atoms_like_it_with_itself": 2, "bond_lengths_ang": {"N": [2.01, 2.05, 2.12, 2.14, 2.28], "species O": [2.16]}, "height_over_the_clean_face's_outermost_heavy_atom_ang": -0.1, "binding_energy_eV": {"r²SCAN": 454.86, "RPBE": 454.85, "PBEsol": 454.84}, "shifts": [{"from": "the substrate's own line", "eV": {"r²SCAN": 0.13, "RPBE": 0.09, "PBEsol": 0.09}, "initial-state_part_in_r²SCAN_eV": 0.21, "final-state_part_in_r²SCAN_eV": -0.08}], "in_r²SCAN": {"bader_charge_without_and_with_the_hole_e": [1.87, 1.5], "range_of_the_like_atoms'_initial-state_shifts_from_this_one_eV": [0.0, 0.21], "correction_for_the_hole's_images_already_included_eV": 0.0}}, {"line": "N 1s", "atom": "N5", "which_is": "surface N bonded to 5 Ti, and to C of the species", "atoms_like_it_with_itself": 1, "bond_lengths_ang": {"Ti": [2.19, 2.22, 2.28, 2.31, 2.45], "species C": [1.47]}, "height_over_the_clean_face's_outermost_heavy_atom_ang": 0.2, "binding_energy_eV": {"r²SCAN": 397.54, "RPBE": 397.49, "PBEsol": 397.69}, "shifts": [{"from": "the substrate's own line", "eV": {"r²SCAN": 0.32, "RPBE": 0.27, "PBEsol": 0.25}, "initial-state_part_in_r²SCAN_eV": -0.05, "final-state_part_in_r²SCAN_eV": 0.37}], "in_r²SCAN": {"bader_charge_without_and_with_the_hole_e": [-1.58, -1.36], "correction_for_the_hole's_images_already_included_eV": 0.0}}], "agreement_of_the_functionals": {"shifts_whose_sign_they_agree_on": 4, "shifts_whose_sign_they_disagree_on": 0, "other_shifts_within_0.1_eV_of_zero_in_one_or_more": 1, "their_mean_span": "0.14 eV, or 5% of the shifts' mean size"}, "clean_face's_top_atoms'_binding_energies_in_r²SCAN_eV": ["N bonded to 5 Ti, 0.0 Å deep: 396.83", "Ti bonded to 5 N, 0.2 Å deep: 454.80", "N bonded to 6 Ti, 2.2 Å deep: 397.44", "Ti bonded to 6 N, 2.2 Å deep: 454.55"], "structure": {"about": "In Å, with z along the outward normal. The atoms with lines are numbered, and the rest of the species and the slab's nearest atoms follow.", "cell_ang": [[10.77, 0.0, 0.0], [0.0, 10.77, 0.0], [0.0, 0.0, 19.0]], "atoms": ["O1 0.00 0.00 0.00", "C2 -0.07 1.31 -0.24", "O3 1.30 1.92 0.09", "Ti4 1.90 2.04 -1.98", "N5 -0.31 1.63 -1.65", "H 1.73 1.20 0.58", "H -0.75 1.85 0.45", "Ti 0.13 -0.62 -1.89", "N 3.87 2.42 -1.88", "N 1.79 2.00 -4.03", "N 1.38 4.09 -1.93", "N 2.23 -0.08 -1.95", "Ti -0.71 3.75 -2.05", "Ti -2.45 1.17 -2.06", "Ti -0.27 1.58 -4.10", "Ti 3.84 2.42 -4.06", "Ti 3.44 4.51 -2.06", "N -1.96 -0.91 -1.95", "Ti 1.38 4.05 -4.06", "Ti 4.30 0.33 -2.06", "N -2.77 3.25 -1.90", "Ti 2.18 -0.06 -4.05", "N -0.69 3.65 -4.04", "N -2.34 1.17 -4.04", "N 0.13 -0.48 -4.00", "N 0.55 -2.57 -1.88", "N 3.45 4.49 -4.05", "N 4.28 0.34 -4.04"]}, "run_times": ["the ground state of a slab in VASP, in PBEsol and then RPBE and then r²SCAN (109 atoms): 1,746 s on 16 vCPUs (AMD EPYC).", "a core hole of a slab in VASP, in PBEsol and then RPBE and then r²SCAN, 5 runs (109 atoms): 1,688 to 2,831 s each on 16 vCPUs (AMD EPYC)."]}